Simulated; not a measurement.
{"formula": "CdSnSbP", "space_group": "Cc", "property": "Seebeck coefficient against doping and temperature", "of": {"carriers": "holes"}, "method": {"name": "Boltzmann equation at a constant relaxation time, on r²SCAN's bands with spin–orbit coupling and without rVV10", "program": "The DFT code and BoltzTraP2 26.3.1", "known_error": "In our tests on 18 doped crystals with gaps under 1 eV in r²SCAN, it missed 76 measured coefficients by 24 μV/K in the median, and nine in ten by under 100."}, "notes": ["BoltzTraP2 interpolated the bands from 387 k-points that symmetry leaves distinct, and misses further points near the edges by about 3 meV.", "The undoped values hang on the gap, and the coefficient above all on the assumption that electrons and holes have the same relaxation time. At 300 K they hold only for a perfect crystal, since a real one's defects can outnumber so few carriers.", "Each mass is that of one parabolic band with as many holes and the same conductivity or Seebeck coefficient. Those are of the holes alone, and count the undoped crystal's own among them.", "The values without an axis are for grains of all orientations side by side. In so low a symmetry the axes are the conductivity's principal ones, which are found anew at each doping and temperature.", "While one sign of carrier conducts, the coefficient depends on how the relaxation time changes with energy, and not on its length. The second set of values has scattering in proportion to the density of states, which in doped crystals missed measurements by more, nearly always falling short, and sometimes had the wrong sign.", "Doping only moves the Fermi level in the static crystal's bands, which is crude at 10²¹ per cm³. Phonon drag and polarons are left out, and whether the crystal can be so doped or so heated isn't calculated."], "caution": "Some of these results are doubtful; see the notes after them.", "structure": {"cell": {"a": 8.801, "b": 8.81, "c": 7.432, "beta": 125.24}, "sites": [["Cd", "4a", 0, 0.1485, 0], ["Sn", "4a", 0.0355, 0.3877, 0.5012], ["Sb", "4a", 0.1457, 0.121, 0.7504], ["P", "4a", 0.1446, 0.3806, 0.251]], "relaxed_in": "r²SCAN+rVV10", "starting_structure": "a calculated one from the Open Quantum Materials Database"}, "values": {"net_doping_per_cm3": [1e+18, 1e+19, 1e+20, 1e+21], "seebeck_coefficient_microvolt_per_K": {"300 K": [341, 184, 95, 37], "600 K": [165, 316, 172, 73], "900 K": [-78, 272, 232, 103]}, "seebeck_coefficient_with_scattering_by_density_of_states_microvolt_per_K": {"300 K": [216, 64, 27, 4], "600 K": [-269, 53, 58, 12], "900 K": [-154, -206, 40, 23]}, "seebeck_coefficient_by_axis_microvolt_per_K": {"best conducting": {"300 K": [324, 167, 90, 36], "600 K": [209, 303, 165, 70], "900 K": [-49, 285, 224, 99]}, "second": {"300 K": [373, 213, 99, 35], "600 K": [150, 332, 175, 70], "900 K": [-90, 269, 233, 101]}, "third": {"300 K": [366, 205, 105, 42], "600 K": [83, 332, 188, 82], "900 K": [-111, 250, 250, 114]}}, "conductivity_over_relaxation_time_1e18_per_ohm_m_s": {"300 K": [0.11, 0.9, 6.2, 44], "600 K": [0.13, 0.69, 5.8, 42], "900 K": [0.6, 0.72, 5.3, 40]}, "conductivity_over_relaxation_time_by_axis_1e18_per_ohm_m_s": {"best conducting": {"300 K": [0.2, 1.6, 9.6, 63], "600 K": [0.19, 1.1, 8.9, 60], "900 K": [0.79, 1.1, 7.9, 56]}, "second": {"300 K": [0.068, 0.63, 5.5, 37], "600 K": [0.11, 0.56, 5.1, 36], "900 K": [0.53, 0.61, 4.5, 34]}, "third": {"300 K": [0.05, 0.45, 3.5, 32], "600 K": [0.086, 0.4, 3.5, 31], "900 K": [0.48, 0.47, 3.4, 30]}}, "undoped_seebeck_coefficient_microvolt_per_K": {"300 K": -299, "600 K": -168, "900 K": -121}, "undoped_seebeck_coefficient_with_scattering_by_density_of_states_microvolt_per_K": {"300 K": -442, "600 K": -213, "900 K": -137}, "undoped_seebeck_coefficient_by_axis_microvolt_per_K": {"best conducting": {"300 K": -218, "600 K": -139, "900 K": -99}, "second": {"300 K": -349, "600 K": -179, "900 K": -132}, "third": {"300 K": -383, "600 K": -202, "900 K": -144}}, "undoped_conductivity_over_relaxation_time_1e18_per_ohm_m_s": {"300 K": 0.0051, "600 K": 0.17, "900 K": 0.69}, "undoped_conductivity_over_relaxation_time_by_axis_1e18_per_ohm_m_s": {"best conducting": {"300 K": 0.007, "600 K": 0.23, "900 K": 0.89}, "second": {"300 K": 0.0043, "600 K": 0.15, "900 K": 0.61}, "third": {"300 K": 0.0042, "600 K": 0.14, "900 K": 0.56}}, "undoped_carriers_of_each_sign_per_cm3": {"300 K": 7400000000000000.0, "600 K": 3.2e+17, "900 K": 1.8e+18}, "fermi_level_below_the_valence_band_top_eV": {"300 K": [-0.03, 0.04, 0.15, 0.4], "600 K": [-0.15, -0.03, 0.12, 0.38], "900 K": [-0.24, -0.12, 0.07, 0.36]}, "conductivity_mass_in_electron_masses": {"300 K": [0.26, 0.31, 0.45, 0.64], "600 K": [0.39, 0.41, 0.48, 0.66], "900 K": [0.49, 0.49, 0.54, 0.71]}, "seebeck_mass_in_electron_masses": {"300 K": [0.31, 0.39, 0.73, 1.2], "600 K": [0.57, 0.61, 0.81, 1.3], "900 K": [0.8, 0.81, 0.92, 1.2]}, "highest_power_factor_over_relaxation_time_1e10_W_per_m_K2_s": {"300 K": 6.3, "600 K": 23, "900 K": 43}, "doping_at_that_power_factor_per_cm3": {"300 K": 3e+20, "600 K": 9e+20, "900 K": 7e+20}, "seebeck_coefficient_at_that_power_factor_microvolt_per_K": {"300 K": 67, "600 K": 77, "900 K": 118}, "with_a_coefficient_of_at_least_100_microvolt_per_K": {"highest_power_factor_over_relaxation_time_1e10_W_per_m_K2_s": {"300 K": 5.5, "600 K": 22}, "doping_at_that_power_factor_per_cm3": {"300 K": 9e+19, "600 K": 4e+20}, "seebeck_coefficient_at_that_power_factor_microvolt_per_K": {"300 K": 100, "600 K": 101}}, "gap_of_these_bands_eV": 0.25}, "ground_state": {"method": "r²SCAN+rVV10", "program": "dft", "energy_above_hull_meV_per_atom": 20, "magnetic_order": "none"}, "notes_on_the_results": {"notes": ["The undoped crystal's own electrons and holes change the coefficient by 10 μV/K or more up to 10¹⁸ per cm³ at 600 K and up to 10¹⁹ at 900 K, and the second set's often at heavier doping and lower temperature too. Those values, of which some even have their sign reversed, hang on the gap, and on giving electrons and holes the same relaxation time. r²SCAN usually makes a gap too narrow. HSE06 gives these bands a gap of 0.56 eV.", "The bands have a gap of 0.25 eV, against a gap of 0.31 eV without spin–orbit coupling.", "Within 0.3 eV of their top, the valence bands have maxima at Γ (one valley) and at Γ (one valley, 0.15 eV lower).", "The highest power factor is sought among the dopings of 10¹⁷ to 10²¹ per cm³ that give the coefficient the carriers' own sign, and leave the Fermi level within 0.5 eV of the gap. At 300 and 600 K its coefficient is under 100 μV/K in size, so the carriers' own conduction of heat would leave a poor thermoelectric.", "The remaining notes are on the crystal's structure and ground state.", "In r²SCAN+rVV10, a gap as narrow as this crystal's is often half the real one, or less."]}, "run_times": {"this_property": ["r²SCAN single point, 2 runs (8 atoms): 9 s (36 k-points) and 16 s (180 k-points) on 4 vCPUs (Intel Xeon 6975P-C).", "r²SCAN single point with band energies, 4 runs (8 atoms, 100 k-points): from 8 s (bands at 1 k-point) to 52 s (bands at 177 k-points) on 4 vCPUs, summing to 89 s.", "r²SCAN+SOC single point with band energies, 4 runs (8 atoms, 75 k-points): from 32 s (bands at 50 k-points) to 80 s (bands at 184 k-points) on 16 vCPUs (AMD EPYC), summing to 3.5 min.", "BoltzTraP2, band interpolation and Boltzmann transport (8 atoms, 10 bands, 387 irreducible k-points): 28 s on 4 vCPUs (AMD EPYC).", "BoltzTraP2, band interpolation and search for valleys (8 atoms, 10 bands, 387 irreducible k-points): 22 s on 4 vCPUs (AMD EPYC).", "Together these used 66 vCPU-minutes."]}}